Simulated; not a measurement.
{"formula": "VFeCoAl", "space_group": "F-43m", "property": "magnetic ground state among collinear orders", "method": {"name": "r²SCAN", "program": "dft", "known_error": "On metals of V to Ni other than oxides and halides in our tests, it told rightly whether a magnet has a net moment or is an antiferromagnet in 82 of 96, made strong magnets' net moments 14% too large on average, and gave moments to 13 of 22 that have no magnetic order. Its competing phases and elements may have used any of our builds. Put on one zero, their energies agreed within 0.13 meV per atom in nine of ten, but about one magnetic run in fifty ended in another state."}, "notes": ["The moments are spins alone, and a site's is that within a sphere whose radius is about 0.4 of its atom's shortest bond.", "r²SCAN puts the magnetic metals Cr, Fe and Co too low in energy beside many of their compounds, so one that has been made can seem unstable, most of all where that element is among its competing phases.", "Plain r²SCAN's moments in the antiferromagnetic metals that we tested were about right where the measured ones are large, but 1 to 2 μB too high where those are about 2 μB or less. Plain r²SCAN also gives moments, small or large, to many metals that have no magnetic order."], "caution": "Some of these results are doubtful; see the notes after them.", "structure": {"cell": {"a": 5.732}, "sites": [["V", "4a", 0, 0, 0], ["Fe", "4c", 0.25, 0.25, 0.25], ["Co", "4d", 0.75, 0.75, 0.75], ["Al", "4b", 0.5, 0.5, 0.5]], "relaxed_in": "r²SCAN", "starting_structure": "a calculated one from the Materials Project"}, "values": {"magnetic_order": "antiferromagnetic", "kind_of_order_is_decided_in_this_method": true, "net_moment_μB_per_formula_unit": 0.0, "site_moments_μB": {"Fe": [1.51, -1.51], "Co": [1.25, -1.25]}, "list_of_orders": [{"order": "the ground state's order (spins opposed in 1/3 of the Co–Fe pairs at 2.85 Å)", "energy_meV_per_magnetic_atom": -57}, {"order": "Fe and Co opposed to V (spins opposed in all of the Fe–V pairs at 2.47 Å, all of the Co–V pairs at 2.47 Å and none of the Co–Fe pairs at 2.85 Å) (0.3 μB on V, 0.7 μB on Fe and 0.8 μB on Co)", "energy_meV_per_magnetic_atom": 0}, {"order": "spins opposed in 3/4 of the Fe–V pairs at 2.47 Å, 1/4 of the Co–V pairs at 2.47 Å and half of the Co–Fe pairs at 2.85 Å (0.3 μB on V)", "energy_meV_per_magnetic_atom": 5.5}, {"order": "Fe opposed to V and Co (spins opposed in all of the Fe–V pairs at 2.47 Å, none of the Co–V pairs at 2.47 Å and all of the Co–Fe pairs at 2.85 Å) (0.6 μB on V and 0.5 μB on Co)", "energy_meV_per_magnetic_atom": 87}]}, "ground_state": {"method": "r²SCAN", "program": "dft", "energy_above_hull_meV_per_atom": 11}, "notes_on_the_results": {"notes": ["By their coarse meshes of k-points, the list's energies can be several meV off.", "Spins are opposed in 1/3 of the Co–Fe pairs at 2.87 Å and in 2/3 of the Co–Co pairs at 4.05 Å. The spins form alternating (100) layers, 2.9 Å apart.", "This is the lowest state found from 16 collinear starts. The list's distances and energies, per Fe or Co atom, are from rougher runs with fewer k-points, on the structure relaxed from parallel spins. With the two compared states relaxed and with the full k-points, this state lies 77 meV per Fe or Co atom below the state that parallel spins led to. Some spins of a parallel start turned over by themselves, so there is no relaxed parallel state to compare with. The list leaves out further states, from +34 up.", "In its magnetic order, a distortion strains the crystal by up to 2.2%, which is averaged out in the structure that is given."]}}